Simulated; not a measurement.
{"formula": "SrMg2PtGa", "space_group": "I4mm", "property": "orbital make-up of the electronic states", "method": {"name": "r²SCAN, with Löwdin's projections of the states", "program": "our DFT code", "known_error": "In our tests on 61 crystals, our DFT code and VASP agreed within 0.05 eV on a centre and 1 point on a share nine times in ten, but another choice of orbitals often changes a share by 10 to 60% of itself, and typically moves a centre by 0.1 eV, or by 0.3 for an early metal's d and 0.7 for a metal's p."}, "notes": ["Our DFT code projects the states on free atoms' orbitals, made orthogonal by Löwdin's method, and our own script averages over energy, so counts and shares are approximate.", "A shell's centre is the mean energy of the middle 80% of its filled states, over all its element's atoms, and its marks are the means around their 10% and 90% points. Its count includes its share of the bonds, so a formally empty shell has one too.", "Energies are from the Fermi level, and states are counted down to −12 eV, or −17 for Ga 4s and Ga 4p. A shell may have gaps between its marks, so its centre is a mean and needn't be a level. Weight in a distant band can pull a mark far out, and the centre too.", "Densities of states are of both spins, and are converged to about 5%, except beside narrow peaks and in dips. Those at the Fermi level are averaged over about 0.1 eV, so beside a steep edge they take in its tail.", "The rest of the states lies in shells that aren't named, such as most elements' outer s, or in no orbital, as between the atoms. Most metals' empty p shells aren't projected on, so their neighbours' counts and shares take in part of that weight.", "The empty d shell of Sr is projected on for the shares, and not for the counts.", "The d shell of Sr is wide enough to take in part of the neighbours' states, so its weight at the Fermi level can be too high.", "These states are calculated without spin–orbit coupling, which would split Pt 5d."], "values": {"filled_shells": {"Pt 5d": {"electrons_per_atom": 9.4, "centre_eV": -3.14, "lower_mark_eV": -3.7, "upper_mark_eV": -2.3}, "Ga 4s": {"electrons_per_atom": 1.6, "centre_eV": -6.19, "lower_mark_eV": -7.5, "upper_mark_eV": -2.1}, "Ga 4p": {"electrons_per_atom": 3.1, "centre_eV": -1.9, "lower_mark_eV": -4.4, "upper_mark_eV": -0.3}}, "states_at_the_fermi_level_per_eV_per_atom": 0.5, "mean_states_per_eV_per_atom_in_ranges_from_the_fermi_level": {"−1.5 to 0 eV": 0.42, "−0.3 to 0 eV": 0.48, "0 to 0.3 eV": 0.56, "0 to 1.5 eV": 0.45}, "shares_at_the_fermi_level_percent": {"Ga 4p": 42, "Sr 4d": 21, "Pt 5d": 7, "Ga 4s": 2, "the rest": 28}, "states_at_the_fermi_level_per_eV_per_atom_of_its_element": {"Sr 4d": 0.54, "Pt 5d": 0.18, "Ga 4s": 0.045, "Ga 4p": 1.05}}, "structure": {"cell": {"a": 4.435, "c": 11.67}, "sites": [["Sr", "2a", 0, 0, 0], ["Mg", "4b", 0, 0.5, 0.2411], ["Pt", "2a", 0, 0, 0.6086], ["Ga", "2a", 0, 0, 0.3956]], "relaxed_in": "r²SCAN", "starting_structure": "a calculated one from the Open Quantum Materials Database"}, "ground_state": {"method": "r²SCAN", "program": "our DFT code", "energy_above_hull_meV_per_atom": 54, "magnetic_order": "none"}, "notes_on_the_results": {"notes": ["Within 1.5 eV of the Fermi level the density of states, per eV and atom and averaged over about 0.1 eV, is highest (0.60) at +0.35 eV. Within 1.5 eV of the Fermi level it is lowest (0.32) at −1.05 eV."]}, "run_times": {"this_property": ["Our DFT code, r²SCAN single point with density of states, 2 runs (5 atoms, 9×9×9 k-mesh, 16×16×16 k-mesh for the density of states): 55 to 63 s each on 4 vCPUs (AMD EPYC).", "Of these, the runs added for the analysis of the shells (methods run: r²SCAN) used 4.2 vCPU-minutes.", "Of these, the runs added for the analysis of the Fermi level (methods run: r²SCAN) used 3.7 vCPU-minutes.", "A calculation may also rest on runs that weren't added for it."]}}